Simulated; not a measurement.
{"formula": "TaV2O6", "space_group": "Amm2", "property": "core-level binding energy in X-ray photoemission", "of": {"line": "Ta 4f7/2"}, "method": {"name": "r²SCAN+U (U = 1 eV on V) without the valence electrons' spin–orbit coupling, with a core electron taken out of one atom in a supercell of 72 atoms, and the valence electrons relaxed (ΔSCF)", "program": "dft", "known_error": "We have set no line with a U against a measurement. Without one, r²SCAN's own energies in crystals with a gap were usually too high, by up to 1.3 eV for a 1s line and 3.8 for others."}, "notes": ["The spins were started in the crystal's ferromagnetic order.", "Counted from the valence band's top, an energy tells as much of that top as of the atom's charge, and a spectrum that is counted from the Fermi level would lie higher.", "By the DFT code's own estimate, its PAW data for the atom with the hole could move these energies by up to 0.25 eV.", "The sites of Ta are numbered as the structure lists them, and a value without a site is the mean over its atoms.", "The energies are the calculation's own, with no measured line to set their scale. In the supercell, the DFT code's search for a lower state of the electrons was off. Satellites, vibrations and surfaces are left out.", "The remaining notes are on the crystal's structure and ground state.", "In our tests on oxides, the gap in r²SCAN with a U missed measured ones by 0.5 eV on average, and was about as often too wide as too narrow.", "r²SCAN+U can choose the wrong magnetic order, or give one to a crystal that really has none.", "With a U, an order of the d orbitals can distort a crystal far more than it really does."], "structure": {"cell": {"a": 9.049, "b": 6.5, "c": 6.526}, "sites": [["Ta", "2a", 0, 0, 0], ["Ta", "2b", 0.5, 0, 0.4671], ["V", "4c", 0.1658, 0, 0.4961], ["V", "4c", 0.3328, 0, 0.9718], ["O", "2a", 0, 0, 0.2915], ["O", "2a", 0, 0, 0.684], ["O", "4c", 0.3346, 0, 0.2878], ["O", "4c", 0.3391, 0, 0.697], ["O", "4e", 0.5, 0.195, 0.9948], ["O", "8f", 0.1686, 0.1967, 0.9867]], "relaxed_in": "r²SCAN+U (U = 1 eV on V)", "starting_structure": "a calculated one from the Alexandria database"}, "values": {"binding_energy_from_the_valence_band_top_eV": 25.36, "binding_energy_from_the_valence_band_top_by_site_eV": {"Ta1": 25.3, "Ta2": 25.43}, "counted_from": "the valence band's top"}, "ground_state": {"method": "r²SCAN+U", "program": "dft", "energy_above_hull_meV_per_atom": 7, "magnetic_order": "ferromagnetic"}, "notes_on_the_results": {"notes": ["The same calculation in plain r²SCAN gives a mean of 25.54 eV.", "The hole leaves the supercell charged. The DFT code adds 0.20 eV for its periodic images, with the electrons' permittivity of 10.0 to 13.1 that it gives in PBEsol+U.", "The remaining notes are on the crystal's structure and ground state.", "The crystal's relaxation began in space group P4_2/mnm with 18 atoms in the primitive cell, and didn't keep that symmetry."]}, "run_times": {"this_property": ["r²SCAN+U single point (18 atoms, 64 k-points, spin-polarised): 21 s on 4 vCPUs (AMD EPYC).", "PBEsol+U DFPT permittivity and Born charges with their ground state (18 atoms, 192 k-points, further k-points of its own for the field's response, spin-polarised): 2.2 min on 16 vCPUs (AMD EPYC).", "pydefect, image-charge correction: 2 s on 4 vCPUs (AMD EPYC).", "r²SCAN+U ΔSCF core-level binding energy from a ground state and a core-hole run, 2 runs (72 atoms, 16 k-points, spin-polarised): 3.0 to 4.1 min each on 16 vCPUs (AMD EPYC).", "r²SCAN single point (18 atoms, 64 k-points, spin-polarised): 39 s on 4 vCPUs (AMD EPYC).", "r²SCAN ΔSCF core-level binding energy from a ground state and a core-hole run, 2 runs (72 atoms, 16 k-points, spin-polarised): 2.6 to 3.2 min each on 16 vCPUs (AMD EPYC).", "Together these used 4.1 vCPU-hours."]}}